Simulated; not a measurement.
{"formula": "C16H15FN2O4", "space_group": "P-1", "property": "electric field gradients and quadrupole couplings", "method": {"name": "r²SCAN+rVV10", "program": "dft", "known_error": "In our tests on 74 crystals, 83 quadrupole couplings of various elements lay typically 10% from the measured ones, and within 25% four times in five, though small ones can be far off."}, "notes": ["The gradients are for atoms at rest. Vzz is the tensor's principal value of largest size. A coupling is the size of eQVzz/h, for the isotope's tabulated quadrupole moment Q (Stone, IAEA, INDC(NDS)-0833, 2021). A site's number counts its element's sites in the structure's order.", "Our tests had no ²H, and no ¹⁴N in a molecule. Where water or a CH₃, NH₃ or NH₄ group turns, a measured coupling is an average, and can be far smaller.", "The remaining notes are on the crystal's structure and ground state.", "In a crystal of molecules, the gap in r²SCAN+rVV10 was typically 35 to 45% narrower than by G₀W₀ in our tests."], "caution": "Some of these results are doubtful; see the notes after them.", "structure": {"cell": {"a": 7.949, "b": 9.857, "c": 9.953, "alpha": 96.33, "beta": 103.7, "gamma": 98.79}, "sites": [["C", "2i", 0.0335, 0.1548, 0.3181], ["C", "2i", 0.0248, 0.7025, 0.0667], ["C", "2i", 0.0706, 0.3363, 0.7141], ["C", "2i", 0.0834, 0.6835, 0.2216], ["C", "2i", 0.1237, 0.4621, 0.6714], ["C", "2i", 0.1308, 0.8725, 0.9176], ["C", "2i", 0.1705, 0.2322, 0.7061], ["C", "2i", 0.184, 0.7909, 0.0367], ["C", "2i", 0.2204, 0.8152, 0.2809], ["C", "2i", 0.2778, 0.4875, 0.6272], ["C", "2i", 0.2773, 0.8775, 0.1785], ["C", "2i", 0.2878, 0.8585, 0.4242], ["C", "2i", 0.3116, 0.6985, 0.0013], ["C", "2i", 0.3248, 0.2552, 0.6631], ["C", "2i", 0.3774, 0.384, 0.6277], ["C", "2i", 0.4325, 0.3098, 0.0741], ["H", "2i", 0.0232, 0.3949, 1.0047], ["H", "2i", 0.0461, 0.5432, 0.6755], ["H", "2i", 0.08, 0.2367, 0.9446], ["H", "2i", 0.0794, 0.8898, 0.6464], ["H", "2i", 0.1151, 0.241, 0.3947], ["H", "2i", 0.11, 0.0758, 0.2974], ["H", "2i", 0.1312, 0.1334, 0.7386], ["H", "2i", 0.1471, 0.5927, 0.2305], ["H", "2i", 0.3216, 0.586, 0.5962], ["H", "2i", 0.3462, 0.2417, 0.1181], ["H", "2i", 0.4035, 0.1754, 0.6575], ["H", "2i", 0.3626, 0.3338, 0.9744], ["H", "2i", 0.4229, 0.0233, 0.1038], ["H", "2i", 0.4842, 0.0353, 0.2852], ["H", "2i", 0.4926, 0.406, 0.1449], ["O", "2i", 0.0261, 0.7858, 0.8073], ["O", "2i", 0.1757, 0.996, 0.9205], ["O", "2i", 0.3058, 0.5806, 0.0238], ["O", "2i", 0.4323, 0.7673, 0.948], ["N", "2i", 0.3401, 0.8913, 0.5447], ["N", "2i", 0.4026, 0.9879, 0.1909], ["F", "2i", 0.467, 0.591, 0.4058]], "relaxed_in": "r²SCAN+rVV10", "starting_structure": "a measured one from the Crystallography Open Database"}, "values": {"sites": {"C1": {"Vzz_1e21_V_per_m2": 5.31, "asymmetry": 0.05}, "C2": {"Vzz_1e21_V_per_m2": 1.54, "asymmetry": 0.77}, "C3": {"Vzz_1e21_V_per_m2": 2.44, "asymmetry": 0.41}, "C4": {"Vzz_1e21_V_per_m2": 1.1, "asymmetry": 0.95}, "C5": {"Vzz_1e21_V_per_m2": 2.88, "asymmetry": 0.1}, "C6": {"Vzz_1e21_V_per_m2": 3.34, "asymmetry": 0.94}, "C7": {"Vzz_1e21_V_per_m2": 3.04, "asymmetry": 0.08}, "C8": {"Vzz_1e21_V_per_m2": -0.88, "asymmetry": 0.3}, "C9": {"Vzz_1e21_V_per_m2": 1.56, "asymmetry": 0.87}, "C10": {"Vzz_1e21_V_per_m2": 2.3, "asymmetry": 0.21}, "C11": {"Vzz_1e21_V_per_m2": 2.55, "asymmetry": 0.77}, "C12": {"Vzz_1e21_V_per_m2": -3.86, "asymmetry": 0.1}, "C13": {"Vzz_1e21_V_per_m2": 3.15, "asymmetry": 0.96}, "C14": {"Vzz_1e21_V_per_m2": 2.35, "asymmetry": 0.22}, "C15": {"Vzz_1e21_V_per_m2": -4.43, "asymmetry": 0.83}, "C16": {"Vzz_1e21_V_per_m2": 5.46, "asymmetry": 0.04}, "H1": {"Vzz_1e21_V_per_m2": 2.8, "asymmetry": 0.03, "isotope": "2H", "quadrupole_coupling_size_MHz": 0.193, "highest_NQR_line_MHz": 0.146}, "H2": {"Vzz_1e21_V_per_m2": 2.86, "asymmetry": 0.07, "isotope": "2H", "quadrupole_coupling_size_MHz": 0.198, "highest_NQR_line_MHz": 0.152}, "H3": {"Vzz_1e21_V_per_m2": 2.71, "asymmetry": 0.05, "isotope": "2H", "quadrupole_coupling_size_MHz": 0.187, "highest_NQR_line_MHz": 0.142}, "H4": {"Vzz_1e21_V_per_m2": 2.67, "asymmetry": 0.1, "isotope": "2H", "quadrupole_coupling_size_MHz": 0.185, "highest_NQR_line_MHz": 0.143}, "H5": {"Vzz_1e21_V_per_m2": 2.78, "asymmetry": 0.09, "isotope": "2H", "quadrupole_coupling_size_MHz": 0.192, "highest_NQR_line_MHz": 0.148}, "H6": {"Vzz_1e21_V_per_m2": 2.74, "asymmetry": 0.1, "isotope": "2H", "quadrupole_coupling_size_MHz": 0.189, "highest_NQR_line_MHz": 0.146}, "H7": {"Vzz_1e21_V_per_m2": 2.8, "asymmetry": 0.07, "isotope": "2H", "quadrupole_coupling_size_MHz": 0.193, "highest_NQR_line_MHz": 0.148}, "H8": {"Vzz_1e21_V_per_m2": 2.64, "asymmetry": 0.02, "isotope": "2H", "quadrupole_coupling_size_MHz": 0.183, "highest_NQR_line_MHz": 0.138}, "H9": {"Vzz_1e21_V_per_m2": 2.87, "asymmetry": 0.06, "isotope": "2H", "quadrupole_coupling_size_MHz": 0.198, "highest_NQR_line_MHz": 0.151}, "H10": {"Vzz_1e21_V_per_m2": 2.79, "asymmetry": 0.1, "isotope": "2H", "quadrupole_coupling_size_MHz": 0.193, "highest_NQR_line_MHz": 0.15}, "H11": {"Vzz_1e21_V_per_m2": 2.93, "asymmetry": 0.06, "isotope": "2H", "quadrupole_coupling_size_MHz": 0.203, "highest_NQR_line_MHz": 0.155}, "H12": {"Vzz_1e21_V_per_m2": 2.75, "asymmetry": 0.1, "isotope": "2H", "quadrupole_coupling_size_MHz": 0.19, "highest_NQR_line_MHz": 0.147}, "H13": {"Vzz_1e21_V_per_m2": 3.69, "asymmetry": 0.17, "isotope": "2H", "quadrupole_coupling_size_MHz": 0.255, "highest_NQR_line_MHz": 0.202}, "H14": {"Vzz_1e21_V_per_m2": 3.03, "asymmetry": 0.19, "isotope": "2H", "quadrupole_coupling_size_MHz": 0.21, "highest_NQR_line_MHz": 0.167}, "H15": {"Vzz_1e21_V_per_m2": 2.77, "asymmetry": 0.1, "isotope": "2H", "quadrupole_coupling_size_MHz": 0.191, "highest_NQR_line_MHz": 0.148}, "O1": {"Vzz_1e21_V_per_m2": 15.4, "asymmetry": 0.33, "isotope": "17O", "quadrupole_coupling_size_MHz": 9.54, "highest_NQR_line_MHz": 2.81}, "O2": {"Vzz_1e21_V_per_m2": -14.7, "asymmetry": 0.03, "isotope": "17O", "quadrupole_coupling_size_MHz": 9.12, "highest_NQR_line_MHz": 2.74}, "O3": {"Vzz_1e21_V_per_m2": -14.8, "asymmetry": 0.09, "isotope": "17O", "quadrupole_coupling_size_MHz": 9.15, "highest_NQR_line_MHz": 2.74}, "O4": {"Vzz_1e21_V_per_m2": 15.0, "asymmetry": 0.43, "isotope": "17O", "quadrupole_coupling_size_MHz": 9.26, "highest_NQR_line_MHz": 2.69}, "N1": {"Vzz_1e21_V_per_m2": -6.52, "asymmetry": 0.54, "Vzz_axis": "towards a neighbouring C", "isotope": "14N", "quadrupole_coupling_size_MHz": 3.22, "highest_NQR_line_MHz": 2.85}, "N2": {"Vzz_1e21_V_per_m2": -7.18, "asymmetry": 0.36, "Vzz_axis": "at 90° to the line to its nearest atom, an H", "isotope": "14N", "quadrupole_coupling_size_MHz": 3.55, "highest_NQR_line_MHz": 2.98}, "F": {"Vzz_1e21_V_per_m2": 27.5, "asymmetry": 0.19}}}, "ground_state": {"method": "r²SCAN+rVV10", "program": "dft", "energy_above_hull_meV_per_atom": 262, "magnetic_order": "none"}, "notes_on_the_results": {"notes": ["By Löwdin's projections, N1's p orbital along the axis of Vzz holds 1.47 electrons, and the two across it 1.16 each on average; N2's p orbital along the axis of Vzz holds 1.65 electrons, and the two across it 1.29 each on average. These counts move charge from anions to cations, so they compare only between sites with like neighbours, and to about 0.03 electron. In our tests such counts followed large changes of a gradient, but not always those of about 10%.", "Where the asymmetry is near 1, Vzz's sign and axis say little."]}, "run_times": {"this_property": ["r²SCAN+rVV10 single point with electric field gradients (76 atoms, 60 k-points): 47 s on 16 vCPUs (Intel Xeon).", "r²SCAN+rVV10 single point (76 atoms, 60 k-points): 85 s on 16 vCPUs (Intel Xeon).", "Together these used 35 vCPU-minutes."]}}